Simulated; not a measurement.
{"formula": "CH6BeCl3P", "space_group": "Pc", "property": "Bader charges", "method": {"name": "r²SCAN+rVV10, with Bader's analysis of the density", "program": "our DFT code", "known_error": "In our tests on over 100 crystals, our DFT code's and VASP's mean charges of an element differed by 0.01 e in the median, and by about 0.3 e at most, in perchlorates, where our DFT code's match a calculation with all the electrons."}, "notes": ["Sites are numbered by element in the order of the structure's list, and are given only where an element's atoms differ by 0.05 e or more.", "A Bader charge is not an oxidation state: in a salt it's usually smaller, and in an alloy it also counts how the atoms share the space.", "Our own script averages the atoms' charges, and gives any maximum of the density on a bond between two like atoms of a non-metal or metalloid to those atoms.", "The remaining notes are on the crystal's structure and ground state.", "The gap in r²SCAN+rVV10 is typically 20 to 30% too narrow, by our tests."], "structure": {"cell": {"a": 7.474, "b": 5.645, "c": 16.651, "beta": 110.14}, "sites": [["Be", "2a", 0, 0.1747, 0], ["Be", "2a", 0.2564, 0.3239, 0.6281], ["C", "2a", 0.4789, 0.0546, 0.338], ["C", "2a", 0.784, 0.3142, 0.2011], ["P", "2a", 0.4892, 0.1049, 0.4452], ["P", "2a", 0.8608, 0.4424, 0.7725], ["H", "2a", 0.0203, 0.4976, 0.3428], ["H", "2a", 0.3315, 0.0266, 0.2971], ["H", "2a", 0.3788, 0.3027, 0.4479], ["H", "2a", 0.4181, 0.0877, 0.977], ["H", "2a", 0.534, 0.2098, 0.3156], ["H", "2a", 0.5632, 0.1013, 0.8372], ["H", "2a", 0.6577, 0.3658, 0.1478], ["H", "2a", 0.6752, 0.1522, 0.4989], ["H", "2a", 0.7182, 0.3823, 0.8052], ["H", "2a", 0.7497, 0.167, 0.2355], ["H", "2a", 0.898, 0.2639, 0.1778], ["H", "2a", 0.9037, 0.2447, 0.7327], ["Cl", "2a", 0.0053, 0.0017, 0.3965], ["Cl", "2a", 0.0324, 0.076, 0.5965], ["Cl", "2a", 0.2243, 0.4147, 0.033], ["Cl", "2a", 0.2577, 0.4725, 0.7353], ["Cl", "2a", 0.4964, 0.1615, 0.6358], ["Cl", "2a", 0.7618, 0.3563, 0.9826]], "relaxed_in": "r²SCAN+rVV10", "starting_structure": "a calculated one from the Alexandria database"}, "values": {"mean_charges_e": {"Be": 1.72, "C": -0.78, "P": 2.76, "H": -0.19, "Cl": -0.85}, "charges_of_unlike_sites_e": {"H1": -0.5, "H2": 0.11, "H3": -0.5, "H4": -0.49, "H5": 0.09, "H6": 0.1, "H7": 0.12, "H8": -0.48, "H9": -0.51, "H10": 0.1, "H11": 0.12, "H12": -0.49}, "mean_basin_volumes_Å3": {"Be": 1.8, "C": 13.1, "P": 7.5, "H": 7.5, "Cl": 32.2}}, "ground_state": {"method": "r²SCAN+rVV10", "program": "our DFT code", "energy_above_hull_meV_per_atom": 0, "magnetic_order": "none"}, "notes_on_the_results": {"notes": ["The remaining notes are on the crystal's structure and ground state.", "The crystal's relaxation began in space group P1 with 48 atoms in the primitive cell, and ended within 0.03 Å of the higher symmetry of space group Pc."]}, "run_times": {"this_property": ["Our DFT code, r²SCAN+rVV10 single point with Bader charges (48 atoms, 60 k-points): 62 s on 16 vCPUs (Intel Xeon)."]}}